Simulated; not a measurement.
{"formula": "VCrGa", "space_group": "I4mm", "property": "refractive index and optical absorption", "method": {"name": "r²SCAN by independent particles, moved to HSE06's gap, without excitons, local fields, phonons or spin–orbit coupling", "program": "dft", "known_error": "We have no test on magnets, and in our tests on 54 other crystals with direct gaps over 1.2 eV, it missed the refractive index measured below the gap by 3% on average."}, "notes": ["HSE06 can open a false gap in a magnetic chalcogenide, pnictide or intermetallic compound of V, Cr, Fe, Co or Ni that is really a metal, or make a real gap far too wide: in one of our tests three times the measured one.", "The onsets share the error of HSE06's gap. In our tests on 44 magnetic insulators of 3d metals, HSE06 missed the measured gap, mostly an edge of absorption, by 0.7 eV on average, and was usually too wide.", "Coordinates of k are in the reciprocal axes of the conventional cell.", "The remaining notes are on the crystal's structure and ground state.", "r²SCAN can choose the wrong magnetic order, or give one to a crystal that really has none."], "caution": "Some of these results are doubtful; see the notes after them.", "values": {"refractive_index_at_long_wavelengths": 4.42, "electronic_permittivity": 19.5, "refractive_index_at_589_nm": 5.86, "refractive_index_at_589_nm_by_polarisation": {"across c": 6.12, "along c": 5.39}, "birefringence_at_long_wavelengths": 0.205, "birefringence_at_589_nm": 0.733, "abbe_number": null, "onset_of_direct_absorption_at_1_per_μm_eV": 1.62, "onset_above_band_gap_eV": 0.99, "onset_of_direct_absorption_at_10_per_μm_eV": 1.86, "direct_absorption_at_589_nm_per_μm": 33, "efficiency_of_an_ideal_solar_cell_0.5_μm_thick_by_direct_absorption_percent": 7.5}, "structure": {"cell": {"a": 3.143, "c": 8.374}, "sites": [["V", "2a", 0, 0, 0], ["Cr", "2a", 0, 0, 0.3507], ["Ga", "2a", 0, 0, 0.6781]], "relaxed_in": "r²SCAN", "starting_structure": "a calculated one from the Alexandria database"}, "ground_state": {"method": "r²SCAN", "program": "dft", "energy_above_hull_meV_per_atom": 0, "magnetic_order": "ferrimagnetic"}, "notes_on_the_results": {"notes": ["Every transition is moved up by 0.94 eV, which makes the least direct gap 1.62 eV, as in HSE06. The band gap in HSE06 is 0.63 eV, and without a phonon or the flip of a spin nothing is absorbed between the two.", "The transition across r²SCAN's least direct gap, at a point near k = (0.4, 0.4, 0), is weak: its Kane energy 2|p|²/m is 0.65 eV, as a mean over polarisations (0.66 across c and 0.63 along c). The first transition at that point whose mean Kane energy is 1 eV or more lies 1.93 eV higher.", "Up to 9 eV, the mean ε₂, smoothed by 0.1 eV, has a peak of 27 at 3.6 eV.", "Light of 589 nm lies above the direct gap, so the index there is the real part of a complex one, which we haven't tested and which can change fast with the wavelength. The mean index doesn't rise from 656 nm to 486, where it is 5.97 and 5.30, so it has no Abbe number.", "Sunlight (AM1.5G) offers 61.4 mA/cm² above the band gap of 0.63 eV, of which a film 500 nm thick on a mirror, with no reflection at its front, absorbs 24.7 by direct transitions. With only the radiative loss of a perfect absorber with that gap, a film's efficiency would be 7.5%. That is as uncertain as the absorption near the edge.", "The shift exceeds the gap that it corrects, so the strength of the absorption near the edge is uncertain. Where that absorption is strong, the index is uncertain too, even at long wavelengths. In a magnet one shift for all transitions is crude, and those within an ion's own shell, which colour many such crystals, are missing.", "The remaining notes are on the crystal's structure and ground state.", "Calculated moments can open a gap as narrow as this crystal's in one that is really a metal, as r²SCAN's do in TaSe₂, though a real gap may also be wider."]}, "run_times": {"this_property": ["HSE06 single point with band energies (3 atoms, 243 k-points, bands at 8 k-points, spin-polarised): 15 s on 16 vCPUs (AMD EPYC).", "HSE06 single point (3 atoms, 243 k-points, spin-polarised): 14 s on 16 vCPUs (AMD EPYC).", "r²SCAN single point with independent-particle optics (3 atoms, 864 k-points, 40 bands, k·p interpolation between the k-points, spin-polarised): 39 s on 4 vCPUs (AMD EPYC).", "r²SCAN single point with independent-particle optics (3 atoms, 864 k-points, 1 k-point for the optics, 15 empty bands, spin-polarised): 40 s on 4 vCPUs (AMD EPYC).", "Together these used 13 vCPU-minutes."]}}